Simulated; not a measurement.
{"formula": "Tm2Os3Ga10", "space_group": "P4/mbm", "property": "orbital make-up of the electronic states", "method": {"name": "r²SCAN, with Löwdin's projections of the states", "program": "our DFT code", "known_error": "In our tests on 61 crystals, our DFT code and VASP agreed within 0.05 eV on a centre and 1 point on a share nine times in ten, but another choice of orbitals often changes a share by 10 to 60% of itself, and typically moves a centre by 0.1 eV, or by 0.3 for an early metal's d and 0.7 for a metal's p."}, "notes": ["Our DFT code projects the states on free atoms' orbitals, made orthogonal by Löwdin's method, and our own script averages over energy, so counts and shares are approximate.", "A shell's centre is the mean energy of the middle 80% of its filled states, over all its element's atoms, and its marks are the means around their 10% and 90% points. Its count includes its share of the bonds, so a formally empty shell has one too.", "Energies are from the Fermi level, and states are counted down to −12 eV, or −17 for Tm 5d, Ga 4s and Ga 4p. A shell may have gaps between its marks, so its centre is a mean and needn't be a level. Weight in a distant band can pull a mark far out, and the centre too.", "Densities of states are of both spins, and are converged to about 5%, except beside narrow peaks and in dips. Those at the Fermi level are averaged over about 0.1 eV, so beside a steep edge they take in its tail.", "The rest of the states lies in shells that aren't named, such as most elements' outer s, or in no orbital, as between the atoms. Most metals' empty p shells aren't projected on, so their neighbours' counts and shares take in part of that weight.", "The d shell of Tm is wide enough to take in part of the neighbours' states, so its weight in the filled states and at the Fermi level can be too high.", "These states are calculated without spin–orbit coupling, which would split Os 5d.", "The remaining notes are on the crystal's structure and ground state.", "Tm is calculated as trivalent, with its 4f electrons held in the core, so their moment and levels are left out. Its PAW file is pslibrary's, regenerated with an added f projector that was set by agreement with VASP.", "The ground state's values with spin–orbit coupling are our DFT code's without it, plus the changes that VASP finds in r²SCAN, since our DFT code can't add it with our PAW files that hold 4f electrons in the core."], "values": {"filled_shells": {"Tm 5d": {"electrons_per_atom": 2.3, "centre_eV": -3.04, "lower_mark_eV": -7.6, "upper_mark_eV": -0.8}, "Os 5d": {"electrons_per_atom": 7.1, "centre_eV": -2.52, "lower_mark_eV": -5.2, "upper_mark_eV": -0.9}, "Ga 4s": {"electrons_per_atom": 1.0, "centre_eV": -7.17, "lower_mark_eV": -10.5, "upper_mark_eV": -3.1}, "Ga 4p": {"electrons_per_atom": 2.1, "centre_eV": -3.92, "lower_mark_eV": -8.8, "upper_mark_eV": -1.0}}, "states_at_the_fermi_level_per_eV_per_atom": 0.18, "mean_states_per_eV_per_atom_in_ranges_from_the_fermi_level": {"−1.5 to 0 eV": 0.49, "−0.3 to 0 eV": 0.29, "0 to 0.3 eV": 0.13, "0 to 1.5 eV": 0.23}, "shares_at_the_fermi_level_percent": {"Os 5d": 43, "Ga 4p": 37, "Tm 5d": 10, "Ga 4s": 6, "the rest": 4}, "states_at_the_fermi_level_per_eV_per_atom_of_its_element": {"Tm 5d": 0.14, "Os 5d": 0.39, "Ga 4s": 0.016, "Ga 4p": 0.1}}, "structure": {"cell": {"a": 8.804, "c": 6.329}, "sites": [["Tm", "4g", 0.1831, 0.6831, 0], ["Os", "2a", 0, 0, 0], ["Os", "4h", 0.1786, 0.6786, 0.5], ["Ga", "4f", 0, 0.5, 0.2826], ["Ga", "16l", 0.061, 0.2071, 0.2929]], "relaxed_in": "r²SCAN", "starting_structure": "a calculated one from the Materials Project"}, "ground_state": {"method": "r²SCAN", "program": "our DFT code", "energy_above_hull_meV_per_atom": 0, "magnetic_order_without_4f_moments": "none"}, "notes_on_the_results": {"notes": ["Within 1.5 eV of the Fermi level the density of states, per eV and atom and averaged over about 0.1 eV, is highest (0.80) at −1.25 eV. Within 1.5 eV of the Fermi level it is lowest (0.12) at +0.15 eV."]}, "run_times": {"this_property": ["Our DFT code, r²SCAN single point with density of states (30 atoms, 96 k-points, 704-point k-mesh for the density of states): 1.7 min on 16 vCPUs (AMD EPYC)."]}}